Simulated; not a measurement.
{"formula": "C7H8ClNO6", "space_group": "P-1", "property": "band gap under pressure", "method": {"name": "r²SCAN+rVV10, from cells of slightly less and more volume with the shape and atoms relaxed, at 0 K", "program": "dft", "known_error": "In our tests of r²SCAN on nine mostly stiff crystals without moments, the gap's dE/d ln V was on average 1.0 eV from the measured one and its dE/dP 7 meV per GPa, though a soft crystal's error per GPa can be many times that."}, "notes": ["Its molecules, chains or layers are only weakly bound to one another, so the modulus, and any slope per GPa, is rough.", "The remaining notes are on the crystal's structure and ground state.", "In a crystal of molecules, the gap in r²SCAN+rVV10 was typically 35 to 45% narrower than by G₀W₀ in our tests."], "structure": {"cell": {"a": 4.982, "b": 9.153, "c": 9.921, "alpha": 103.17, "beta": 96.81, "gamma": 97.81}, "sites": [["C", "2i", 0.0128, 0.1264, 0.2839], ["C", "2i", 0.1278, 0.1939, 0.4233], ["C", "2i", 0.141, 0.1625, 0.1757], ["C", "2i", 0.2457, 0.9852, 0.7539], ["C", "2i", 0.3721, 0.296, 0.4537], ["C", "2i", 0.3842, 0.2646, 0.2088], ["C", "2i", 0.5032, 0.3321, 0.3463], ["H", "2i", 0.027, 0.166, 0.507], ["H", "2i", 0.053, 0.1107, 0.0674], ["H", "2i", 0.2899, 0.6375, 0.8726], ["H", "2i", 0.3048, 0.5891, 0.6307], ["H", "2i", 0.4037, 0.3643, 0.0436], ["H", "2i", 0.463, 0.3469, 0.5618], ["H", "2i", 0.5222, 0.0881, 0.6765], ["H", "2i", 0.4811, 0.7976, 0.9828], ["O", "2i", 0.0146, 0.336, 0.9442], ["O", "2i", 0.023, 0.4647, 0.7613], ["O", "2i", 0.1632, 0.7963, 0.29], ["O", "2i", 0.3467, 0.0167, 0.6448], ["O", "2i", 0.3552, 0.04, 0.8756], ["O", "2i", 0.398, 0.6138, 0.1661], ["N", "2i", 0.5161, 0.3003, 0.0935], ["Cl", "2i", 0.1301, 0.6512, 0.187]], "relaxed_in": "r²SCAN+rVV10", "starting_structure": "a measured one from the Crystallography Open Database"}, "values": {"gap_slope_with_pressure_meV_per_GPa": -126, "gap_slope_with_log_volume_eV": 1.92, "least_direct_gap_slope_with_log_volume_eV": 1.52, "hydrostatic_bulk_modulus_GPa": 15.2}, "ground_state": {"method": "r²SCAN+rVV10", "program": "dft", "energy_above_hull_meV_per_atom": 500, "band_gap_eV": 3.83, "magnetic_order": "none"}, "notes_on_the_results": {"notes": ["With 2% less and more volume (steps of 0.02 in ln V), and the shape and atoms relaxed, the pressure changes by +0.33 and −0.28 GPa, which is a bulk modulus of 15.2 GPa. Each 1% of volume changes a by 0.40%, b by 0.32% and c by 0.36%, and the angles too.", "The r²SCAN+rVV10 gap changes by −39 meV when squeezed and by +38 meV when stretched, so dE/d ln V is 1.92 eV and dE/dP is −126.4 meV per GPa.", "The least direct gap changes by −30 meV when squeezed and by +31 meV when stretched, so its dE/d ln V is 1.52 eV and its dE/dP is −99.9 meV per GPa.", "The remaining notes are on the crystal's structure and ground state.", "Its volume ends 6% smaller than in the measured structure from which it began. The calculation leaves out thermal and zero-point expansion."]}, "run_times": {"this_property": ["r²SCAN+rVV10 relaxation in a fixed cell, 11 runs (46 atoms, 96 k-points): from 22 s (1 step) to 90 s (8 steps) on 16 vCPUs (Intel Xeon), summing to 11 min.", "r²SCAN+rVV10 single point with band energies, 3 runs (46 atoms, bands at 77 k-points): from 17 s to 29 s (both of those: 24 k-points) on 16 vCPUs (Intel Xeon), summing to 65 s.", "Together these used 3.2 vCPU-hours."]}}